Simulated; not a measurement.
{"formula": "Sr4BiSbN", "space_group": "Cmcm", "property": "magnetic moments under pressure", "method": {"name": "r²SCAN+rVV10, from cells of slightly less and more volume with the shape and atoms relaxed, at 0 K", "program": "dft", "known_error": "In our tests of r²SCAN on three strongly magnetic metals, the net moment's fall with pressure was within 12% of the measured one in two of them, but three times too small in YFe₂, and in 29 crystals whose d ln m/d ln V was 1 or more, another meta-GGA found no magnetic order in half, and typically differed by a factor of two in the rest."}, "notes": ["The values leave out spin–orbit coupling."], "caution": "Some of these results are doubtful; see the notes after them.", "values": {"log_moment_slope_with_log_volume": null, "hydrostatic_bulk_modulus_GPa": 41.3}, "structure": {"cell": {"a": 7.183, "b": 17.055, "c": 7.18}, "sites": [["Sr", "4c", 0, 0.0864, 0.25], ["Sr", "4c", 0, 0.4106, 0.25], ["Sr", "8d", 0.25, 0.25, 0], ["Bi", "4c", 0, 0.6096, 0.25], ["Sb", "4c", 0, 0.8879, 0.25], ["N", "4c", 0, 0.2505, 0.25]], "relaxed_in": "r²SCAN+rVV10", "starting_structure": "a calculated one from the Alexandria database"}, "ground_state": {"method": "r²SCAN+rVV10", "program": "dft", "energy_above_hull_meV_per_atom": 61, "magnetic_order": "ferromagnetic", "kind_of_order_is_decided_in_this_method": false}, "notes_on_the_results": {"notes": ["With 2% less and more volume (steps of 0.02 in ln V), and the shape and atoms relaxed, in the same magnetic order, the pressure changes by +0.86 and −0.79 GPa, which is a bulk modulus of 41.3 GPa. Each 1% of volume changes a by 0.36%, b by 0.28% and c by 0.36%.", "The moments are too weak for a slope, at 0.041 μB per atom. From the squeezed cell to the stretched one, the integral of the spin density's size is 0.049, 0.041 and 0.035 μB per atom.", "Its elastic constants didn't settle whether the structure is mechanically stable, and these results are for it with its symmetry kept.", "The remaining notes are on the crystal's structure and ground state.", "The magnetic order is undecided, since the lowest states are too close to rank with confidence. DFT often gives a metal weak moments that the real one lacks, so this one's may not be real.", "The moments vanish in a run with spin–orbit coupling, so the magnetic order that is given may exist only without it."]}, "run_times": {"this_property": ["r²SCAN+rVV10 relaxation in a fixed cell, 6 runs (14 atoms, 200 k-points, spin-polarised): from 46 s (3 steps) to 85 s (4 steps) on 16 vCPUs (Intel Xeon), summing to 6.5 min."]}}